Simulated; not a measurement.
{"formula": "La2GeTaN5", "space_group": "Cmc2_1", "property": "relaxed structure and formation energy", "method": {"name": "r²SCAN", "program": "dft", "known_error": "On compounds other than oxides and halides in our tests, it missed measured formation enthalpies by 0.06 eV per atom and volumes by 1.6% on average. Its competing phases and elements may have used any of our builds. Put on one zero, their energies agreed within 0.13 meV per atom in nine of ten, but about one magnetic run in fifty ended in another state."}, "notes": ["A learned potential took the relaxation's first steps, and DFT finished it. No distortion of lower symmetry was looked for, except any that an order of spins or orbitals brings, so the crystal may be unstable against one.", "The values with spin–orbit coupling rest on a further run, with no atom moved. All the others leave it out.", "The hull is built from a list of measured and predicted phases of these elements, in the same method. Most of those were relaxed by a learned potential and then loosely by DFT, which in a few left the potential's cell as it was.", "In our tests the cohesive energies of 22 transition metals missed by 0.4 eV per atom on average, and a compound carries its elements' errors in proportion.", "A label such as La1 counts that element's sites, in the structure's order.", "Our list of phases has no other structure of this formula, so none was compared."], "structure": {"cell": {"a": 3.255, "b": 14.723, "c": 10.397}, "sites": [["La", "4a", 0, 0.1121, 0], ["La", "4a", 0, 0.1264, 0.3805], ["Ge", "4a", 0, 0.4472, 0.2376], ["Ta", "4a", 0, 0.2171, 0.6685], ["N", "4a", 0, 0.0473, 0.6441], ["N", "4a", 0, 0.2876, 0.0399], ["N", "4a", 0, 0.3199, 0.2997], ["N", "4a", 0, 0.3443, 0.6858], ["N", "4a", 0, 0.499, 0.8962]], "relaxed_in": "r²SCAN", "before_relaxation": {"source": "a calculated one from the Alexandria database", "space_group": "Cmc2_1", "cell": {"a": 3.272, "b": 14.771, "c": 10.404}, "sites": [["La", "4a", 0, 0.1126, 0], ["La", "4a", 0, 0.1265, 0.3821], ["Ge", "4a", 0, 0.4478, 0.2372], ["Ta", "4a", 0, 0.2176, 0.67], ["N", "4a", 0, 0.0482, 0.6417], ["N", "4a", 0, 0.2876, 0.0404], ["N", "4a", 0, 0.319, 0.3024], ["N", "4a", 0, 0.346, 0.6862], ["N", "4a", 0, 0.4988, 0.8975]]}}, "values": {"formation_energy_eV_per_atom": -1.191, "energy_above_hull_meV_per_atom": 74, "cohesive_energy_eV_per_atom": 6.04, "band_gap_eV": 0.91, "gap_is_direct": false, "least_direct_gap_eV": 1.2, "density_g_per_cm3": 8.02, "volume_Å3_per_atom": 13.84, "magnetic_order": "none", "formation_energy_with_spin_orbit_eV_per_atom": -1.19, "band_gap_with_spin_orbit_eV": 0.91, "least_direct_gap_with_spin_orbit_eV": 1.19, "dimensions_of_bonding": 3, "is_polar": true, "nearest_neighbours_Å": {"Ge–N": 1.83, "Ta–N": 1.88, "La–N": 2.47}, "neighbours": {"La1": "8 N at 2.57 to 2.83 Å, 4 La (2 at 3.25, 1 at 3.73 and 1 at 3.96 Å), 2 Ge at 3.29 Å and 3 Ta (2 at 3.47 and 1 at 3.78 Å) [2 more Ge at 3.83 Å]", "La2": "8 N (6 at 2.47 to 2.64 and 2 at 2.97 to 2.98 Å), 4 La (2 at 3.25, 1 at 3.73 and 1 at 3.96 Å), 3 Ta (1 at 3.28 and 2 at 3.58 Å) and 2 Ge at 3.44 Å [1 more N at 3.55 Å]", "Ge": "4 N (1 at 1.83, 2 at 1.90 and 1 at 1.98 Å), 2 Ta at 3.00 Å, 2 Ge at 3.25 Å and 2 La at 3.29 Å", "Ta": "6 N (5 at 1.88 to 2.19 and 1 at 2.51 Å), 2 Ge at 3.00 Å, 2 Ta at 3.25 Å and 6 La at 3.28 to 3.78 Å [TaN₆ octahedron, uneven bonds, angles 79 to 101°]", "N1": "2 Ge at 1.90 Å (118° apart), 1 Ta at 2.51 Å and 2 La at 2.78 and 2.98 Å", "N2": "2 Ta at 2.11 Å (101° apart) and 3 La (1 at 2.62 and 2 at 2.64 Å)", "N3": "1 Ge at 1.98 Å, 2 Ta at 2.19 Å and 3 La (2 at 2.83 and 1 at 2.97 Å)", "N4": "1 Ta at 1.88 Å and 4 La (2 at 2.61 and 2 at 2.63 Å)", "N5": "1 Ge at 1.83 Å and 4 La (2 at 2.47 and 2 at 2.57 Å)"}, "lowest_mixture_of_other_formulas": [{"formula": "La3Ta2N6", "space_group": "I4/mmm", "share_of_atoms": 0.611, "formation_energy_eV_per_atom": -1.643, "structure_is_from": "the Materials Project"}, {"formula": "La3Ge6N11", "space_group": "P4bm", "share_of_atoms": 0.37, "formation_energy_eV_per_atom": -0.705, "structure_is_by_analogy": true}, {"formula": "N2", "space_group": "Pa-3", "share_of_atoms": 0.018, "formation_energy_eV_per_atom": -0.016, "structure_is_from": "the Materials Project"}], "energy_above_that_mixture_meV_per_atom": 74}, "notes_on_the_results": {"notes": ["Through its 8 N, La1 shares faces with 3 La, edges with 3 La, 2 Ge and 3 Ta, and corners with 4 La, 2 Ge and 3 Ta. Through its 8 N, La2 shares faces with 3 La and 1 Ta, edges with 3 La and 2 Ta, and corners with 4 La, 5 Ge and 2 Ta. Through its 4 N, Ge shares edges with 2 La and 2 Ta, and corners with 7 La and 2 Ge (Ge–N–Ge 118°). Through its 6 N, Ta shares a face with 1 La, edges with 5 La, 2 Ge and 2 Ta, and corners with 5 La.", "The formation energy is relative to double hcp La, diamond Ge, bcc Ta and N₂ molecules.", "No moments survive from a start with parallel spins.", "The band gap is indirect, from a point near k = (0.09, 0, 0) to the zone-boundary point k = (0, 1, 0). The least direct gap lies at a point near k = (0, 0.61, 0). Here k is in the reciprocal axes of the conventional cell.", "At its size, the gap in r²SCAN is typically 20 to 40% too narrow, by our tests, and can be under half the real one."]}, "run_times": {"relaxation_and_ground_state": ["The learned potential PET-MAD, first guess at the structure, which DFT may not use (18 atoms): 21 s on 4 vCPUs (Intel Xeon).", "r²SCAN single point, 3 runs (18 atoms): from 20 s (81 k-points) to 38 s (160 k-points) on 4 vCPUs (AMD EPYC), summing to 85 s.", "r²SCAN relaxation (18 atoms, 80 k-points, 7 steps): 15 s on 16 vCPUs (AMD EPYC).", "r²SCAN single point with band energies (18 atoms, 120 k-points, bands at 119 k-points): 24 s on 16 vCPUs (AMD EPYC).", "r²SCAN single point with band energies (18 atoms, 120 k-points, bands at 22 k-points): 44 s on 4 vCPUs (AMD EPYC).", "r²SCAN+SOC single point with band energies (18 atoms, 81 k-points, bands at 14 k-points): 25 s on 16 vCPUs (AMD EPYC).", "Together these used 27 vCPU-minutes."]}}